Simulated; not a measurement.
{"property": "migration barrier of a dopant or an impurity", "host": "BN", "host_structure": "hexagonal", "guest": "Ag", "defect": "interstitial Ag", "charge": 0, "unpaired_electrons": 1, "choice_of_charge": "A rough first look in r²SCAN tried the charges +2, +1 and 0, and set aside +2, for which it had no lowest form that held its carriers. This one was taken as the lowest of the rest over part of the gap. It needn't be the stable one at a given Fermi level.", "definition": "The highest point of the lowest path that was found on which the guest can travel without end in at least one direction, counted from the defect's lowest form (a form is a relaxed local minimum), at a fixed charge and spin. As for diffusion in equilibrium, the path needn't pass through that form, though a guest that starts there has to get out of it first. The guest may take a host atom's site while that atom stays beside it (within 3.3 Å for the lowest form, unless the path has a lower one, and about 4.7 Å on the way, or 0.3 Å more in the larger cell). It leaves out the energy to form the defect, and any trapping at others.", "method": "Plane-wave PAW DFT in our DFT code, on the host's measured lattice (Wyckoff, Crystal Structures, volume 1, 1963), with the supercell fixed and all atoms free, but for one far atom in each layer, whose two coordinates along the layer were fixed to keep the layers in register. Forms were relaxed from many starts and joined by climbing-image elastic bands, in r²SCAN at 420 eV, in 128 sites with one mean-value k-point. The search then went on from its low forms and hops in 432 sites with the Γ point. In all it took 45 relaxations and 33 bands in r²SCAN. r²SCAN's barrier is from single points on the deciding structures, at 520 eV with one mean-value k-point. HSE06's adds to each of those the change from r²SCAN to HSE06 in the 128-site cell, where both relaxed the forms and the bands. HSE06 had no search of its own. The number of unpaired electrons was held, and a path on which it changes could be lower. There is no zero-point, thermal, spin–orbit or added dispersion term.", "known_errors": "Against measured barriers of interstitials, r²SCAN missed 13 in covalent semiconductors, mostly silicon, by 0.11 eV on average (at worst 0.75 too low); 5 of H, Li and He in TiO₂, SnO₂ and In₂O₃ by 0.42 eV on average (at worst 1.15 too low); and 10 loosely measured ones, most in nitrides, by 0.43 eV on average (at worst 1.15 too low). HSE06 did about as well. None was of a halogen or in HfO₂, ZrO₂ or Al₂O₃, and a measured barrier can include trapping or be along a harder direction. The search can miss a lower form or path. A second one, with other random starts and twice the effort, moved 3 of 97 barriers by over 0.1 eV. VASP, on the same structures, came within 0.02 eV of 18 r²SCAN barriers of closed-shell defects in hosts with a gap, on average, and 0.11 at worst.", "migration_barrier_eV": {"r2SCAN": 0.08, "HSE06": 0.07}, "r2SCAN_barrier_is_for_travel": "within the (0 0 1) plane", "directions": {"about": "These are r²SCAN's as relaxed, and those by extent count from form A. Directions and planes are in the conventional cell, and stand for their equivalents, which together may span more dimensions than one path does. All but the lowest had a lighter search, and so are upper bounds.", "r2SCAN_barriers_by_extent_of_travel_eV": {"within the (0 0 1) plane": 0.08}}, "path": {"about": "Structures and energies here are r²SCAN's as relaxed, before the final single points, and energies count from form A. A letter stands for all of a form's copies by symmetry, and a hop may be taken either way. Up to five of the lowest forms are listed, with those on the path. Other atoms than those named may lie well off their sites.", "forms": {"A": {"r2SCAN_energy_eV": 0.0, "is": "Ag between the sites. Nearest to the guest are 1 B at 2.19 Å, 1 N at 2.30 Å, 3 B at 2.56 to 2.57 Å and 3 N at 2.70 to 2.71 Å."}}, "hops": [{"hop": 1, "between": ["A", "A"], "largest_moves": "Ag by 1.4 Å", "r2SCAN_energies_along_it_eV": [0.0, 0.05, 0.08, 0.05, 0.0], "is_the_highest": true}], "a_sequence_of_hops_that_repeats": [1], "at_the_highest_saddle": "Nearest to the guest are 2 B at 2.38 Å, 6 N at 2.52 to 2.90 Å, 2 B at 2.65 Å and at least 2 B at 2.89 Å."}, "r2SCAN_as_relaxed_by_sites_in_the_supercell_eV": {"128": 0.08, "432": 0.08, "128, for the larger cell's form and saddle": 0.08}, "structures": {"about": "The cells are the host's measured ones. The atoms are those within 4.5 Å of the guest, in Å from it, as r²SCAN relaxed them. The saddle needn't lie beside the lowest form.", "space_group": "P6_3/mmc (194)", "conventional_cell_ang": [[2.504, 0.0, 0.0], [-1.252, 2.169, 0.0], [0.0, 0.0, 6.661]], "supercell_ang": [[15.024, 0.0, 0.0], [-7.512, 13.011, 0.0], [0.0, 0.0, 19.983]], "lowest_form": ["Ag 0.00 0.00 0.00", "B 0.01 0.01 -2.19", "N 0.01 0.01 2.30", "B -1.25 -0.72 2.11", "B 1.28 -0.72 2.10", "B 0.01 1.47 2.10", "N -1.27 -0.73 -2.28", "N 0.01 1.48 -2.26", "N 1.29 -0.73 -2.27", "N -1.24 -2.17 1.99", "N -2.50 0.01 1.99", "N 1.27 -2.16 1.98", "N -1.24 2.18 1.98", "N 2.52 0.01 1.98", "N 1.27 2.18 1.98", "B -1.25 -2.16 -2.09", "B -2.50 0.00 -2.09", "B 1.27 -2.16 -2.09", "B -1.24 2.19 -2.09", "B 2.52 0.00 -2.09", "B 1.26 2.19 -2.09", "B 0.01 -2.89 1.92", "B -2.50 1.46 1.92", "B 2.52 1.46 1.92", "N 0.01 -2.88 -2.03", "N -2.49 1.45 -2.02", "N 2.52 1.45 -2.02", "B -2.49 -2.88 1.82", "B -3.75 -0.71 1.82", "B 2.52 -2.88 1.82", "B -1.24 3.62 1.82", "B 3.77 -0.71 1.82", "B 1.26 3.62 1.82", "N -2.49 -2.88 -1.93", "N -3.75 -0.71 -1.93", "N 2.52 -2.88 -1.93", "N -1.24 3.63 -1.92", "N 3.77 -0.71 -1.92", "N 1.26 3.63 -1.92"], "highest_saddle": ["Ag 0.00 0.00 0.00", "B 0.97 -0.23 -2.16", "B -0.29 -0.95 2.16", "N 0.99 -0.22 2.31", "N -0.30 -0.97 -2.31", "B 0.97 1.23 2.14", "B -1.55 -0.23 -2.14", "N 0.97 1.24 -2.19", "N -1.56 -0.22 2.19", "B -0.29 1.96 -2.10", "B -1.55 1.23 2.10", "N -0.29 1.96 2.12", "N -1.55 1.23 -2.12", "N 2.22 -0.95 -2.05", "N -0.29 -2.40 2.05", "B 2.23 -0.95 2.07", "B -0.29 -2.40 -2.07", "N 2.22 1.95 1.97", "N -2.80 -0.94 -1.97", "B 2.22 1.95 -1.98", "B -2.80 -0.94 1.98", "B 2.21 -2.39 -1.93", "B 0.96 -3.11 1.93", "N 2.22 -2.39 1.94", "N 0.96 -3.11 -1.94", "N -0.29 3.40 -1.92", "N -2.79 1.95 1.92", "B -0.29 3.40 1.92", "B -2.80 1.95 -1.92", "B 3.46 -0.22 -1.90", "B -1.54 -3.11 1.90", "N 3.47 -0.22 1.92", "N -1.54 -3.11 -1.92", "N 3.46 1.23 -1.88", "N -2.79 -2.39 1.88", "B 3.47 1.23 1.89", "B -2.80 -2.39 -1.89", "B 2.21 3.39 1.84", "B -4.05 -0.22 -1.84", "N 2.21 3.39 -1.85", "N -4.04 -0.22 1.85"]}, "warnings_in_any_run_including_those_set_aside": {"cutoff_below_recommended": "The cutoff of 420 eV is below the recommended 500 eV.", "lost_moment": "An atom or the cell lost its initial magnetic moment.", "changed_spin": "The magnetic moment of an atom or the cell changed by 0.1 Bohr magnetons between two SCF runs.", "neb_end_point": "The last end point is roughly 0.003 eV above its minimum, with a residual force of 0.0904 eV/Å, so the barrier from this end point is underestimated.", "neb_electronic_states": "The barrier may be based on energies from two different electronic states."}, "run_times": ["a first look at one charge, with several r²SCAN relaxations side by side, in our DFT code (129 atoms): 274 s on 16 vCPUs (AMD EPYC).", "a stretch of the search, which is many r²SCAN relaxations and elastic bands, in our DFT code (129 atoms): 6,108 s on 16 vCPUs (AMD EPYC).", "r²SCAN single point, in our DFT code, 2 runs (129 atoms): 17 to 20 s each on 16 vCPUs (AMD EPYC).", "a stretch of the search, which is many r²SCAN relaxations and elastic bands, in our DFT code (433 atoms): 2,463 s on 32 vCPUs (AMD EPYC).", "r²SCAN single point, at the higher cutoff and on the finer mesh, in our DFT code, 2 runs (433 atoms): 166 to 269 s each on 16 vCPUs (AMD EPYC, Intel Xeon).", "relaxations in r²SCAN and then in HSE06, in our DFT code (129 atoms): 211 s on 16 vCPUs (AMD EPYC).", "elastic bands in r²SCAN and then in HSE06, with their ends' relaxations, in our DFT code (129 atoms): 847 s on 16 vCPUs (AMD EPYC).", "HSE06 single point, in our DFT code (129 atoms): 102 s on 16 vCPUs (AMD EPYC)."]}